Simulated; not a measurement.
{"formula": "Ra2CuSi2O7", "space_group": "P-42_1m", "property": "magnetic ground state among collinear orders", "method": {"name": "r²SCAN+U (U = 3 eV on Cu)", "program": "dft", "known_error": "It can choose the wrong order, or give one to a crystal that really has none, and on three antiferromagnets of divalent Cu in our tests, r²SCAN with a U made the strongest coupling 1.3 to 1.9 times the measured one."}, "notes": ["The moments are spins alone, and a site's is that within a sphere whose radius is about 0.4 of its atom's shortest bond.", "A label such as O3 counts that element's sites, in the structure's order.", "The values with spin–orbit coupling rest on a further run, with no atom moved and the spins started along c. All the others leave it out.", "Nearly all the compounds of Ra from which the hull is built are copies of like elements' compounds, so a missing competing phase is likelier than usual.", "In our tests on ten oxides and oxychlorides of divalent Cu, the gap in r²SCAN with a U missed measured ones by 0.4 eV on average, and was from 1.0 too narrow to 0.4 too wide."], "caution": "Some of these results are doubtful; see the notes after them.", "structure": {"cell": {"a": 8.407, "c": 5.444}, "sites": [["Ra", "4e", 0.1674, 0.6674, 0.491], ["Cu", "2a", 0, 0, 0], ["Si", "4e", 0.3664, 0.8664, 0.0215], ["O", "2c", 0, 0.5, 0.8792], ["O", "4e", 0.3659, 0.8659, 0.7271], ["O", "8f", 0.0778, 0.199, 0.8528]], "relaxed_in": "r²SCAN+U (U = 3 eV on Cu)", "starting_structure": "a guess, made by putting other elements into another crystal's structure, with its cell estimated from like compounds, by learned potentials and a fit to DFT's volumes"}, "values": {"magnetic_order": "antiferromagnetic", "kind_of_order_is_decided_in_this_method": true, "net_moment_μB_per_formula_unit": 0.0, "site_moments_μB": {"Cu": [0.72, -0.72], "O3": [0.05, -0.05]}, "with_spin_orbit": {"sizes_of_spin_moments_μB": {"Cu": 0.72}}, "without_it_on_the_same_k_points": {"sizes_of_spin_moments_μB": {"Cu": 0.72}}, "list_of_orders": [{"order": "the ground state's order (spins opposed in none of the Cu–Cu pairs at 5.44 Å and all at 5.94 Å)", "energy_meV_per_magnetic_atom": -4.3}, {"order": "spins opposed in all of the Cu–Cu pairs at 5.44 Å and all at 5.94 Å", "energy_meV_per_magnetic_atom": -4.2}, {"order": "spins opposed in all of the Cu–Cu pairs at 5.44 Å and half at 5.94 Å", "energy_meV_per_magnetic_atom": -2.2}, {"order": "spins opposed in none of the Cu–Cu pairs at 5.44 Å and half at 5.94 Å", "energy_meV_per_magnetic_atom": -2.1}, {"order": "parallel spins", "energy_meV_per_magnetic_atom": 0}]}, "ground_state": {"method": "r²SCAN+U", "program": "dft", "energy_above_hull_meV_per_atom": 18}, "notes_on_the_results": {"notes": ["By their coarse meshes of k-points, the list's energies can be several meV off.", "Another structure of this formula, one built by analogy with a form of Ba₂CuSi₂O₇, in space group C2/c, lies 8 meV per atom below the crystal.", "Spins are parallel out to 5.44 Å, and opposed in all of the Cu–Cu pairs at 5.94 Å and in all at 8.06 Å. The spins form alternating (100) layers, 4.2 Å apart.", "This is the lowest state found from seven collinear starts. The list's distances and energies, per Cu, are from rougher runs with fewer k-points, on the structure relaxed from parallel spins. With the full k-points, and relaxed only where that promised a gain, this state lies 4.2 meV per Cu below parallel spins. Relaxing this order promised next to no gain, so its structure is the one to which the parallel start relaxed. The list leaves out further states, from 0.0 up.", "The electrons with a U may settle in several states, and this is the lowest that a search found in this cell."]}}